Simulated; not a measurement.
{"formula": "NiRhPdSn", "space_group": "I-4m2", "property": "altermagnetism and spin splitting", "method": {"name": "r²SCAN", "program": "dft", "known_error": "Its classing of a given order agreed with a second analysis for all 137 antiferromagnets in our tests, so it is as sure as the calculated order and structure."}, "notes": ["In the calculated order, spins are opposed in half of the Ni–Ni pairs at 4.08 Å and in half at 4.57 Å. The real crystal's pattern can be another.", "The values leave out spin–orbit coupling.", "The remaining notes are on the crystal's structure and ground state.", "r²SCAN can give a metal moments that are too large, or that the real one lacks, and can choose the wrong order."], "caution": "The crystal's structure or ground state is in some doubt; see the notes after the results.", "structure": {"cell": {"a": 4.076, "c": 7.103}, "sites": [["Ni", "2a", 0, 0, 0], ["Rh", "2c", 0, 0.5, 0.25], ["Pd", "2d", 0, 0.5, 0.75], ["Sn", "2b", 0, 0, 0.5]], "relaxed_in": "r²SCAN", "starting_structure": "a calculated one from the Alexandria database"}, "values": {"is_altermagnet": false, "largest_spin_moment_within_a_sphere_μB": 0.79}, "ground_state": {"method": "r²SCAN", "program": "dft", "energy_above_hull_meV_per_atom": 55, "magnetic_order": "antiferromagnetic", "kind_of_order_is_decided_in_this_method": false}, "notes_on_the_results": {"notes": ["It isn't an altermagnet, since a translation takes one spin's atoms to the other's, which makes the two spins' bands the same at every k-point. None of the orders that were searched is one.", "The remaining notes are on the crystal's structure and ground state.", "The magnetic order is undecided, since the lowest states are too close to rank with confidence.", "In its magnetic order, a distortion strains the crystal by up to 0.3% and shifts atoms by up to 0.02 Å, which is averaged out in the structure that is given."]}}